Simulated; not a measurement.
{"formula": "LiLa(CN2)2", "space_group": "P2_1/m", "property": "orbital make-up of the electronic states", "method": {"name": "r²SCAN, with Löwdin's projections of the states", "program": "our DFT code", "known_error": "In our tests on 61 crystals, our DFT code and VASP agreed within 0.05 eV on a centre and 1 point on a share nine times in ten, but another choice of orbitals often changes a share by 10 to 60% of itself, and typically moves a centre by 0.1 eV, or by 0.3 for an early metal's d and 0.7 for a metal's p."}, "notes": ["Our DFT code projects the states on free atoms' orbitals, made orthogonal by Löwdin's method, and our own script averages over energy, so counts and shares are approximate.", "A shell's centre is the mean energy of the middle 80% of its filled states, over all its element's atoms, and its marks are the means around their 10% and 90% points. Its count includes its share of the bonds, so a formally empty shell has one too.", "What a shell has below the lowest energy that is counted, as in the 2s bands of N, O and F, is left out, so its count can be short.", "Energies are from the valence-band top, and states are counted down to −12 eV. A shell may have gaps between its marks, so its centre is a mean and needn't be a level. Weight in a distant band can pull a mark far out, and the centre too.", "The shares of the highest filled and the lowest empty state are means over any states that are degenerate with them. Those within 0.3 eV can differ, since a flatter band nearby can outweigh that state.", "The rest of the states lies in shells that aren't named, such as most elements' outer s, or in no orbital, as between the atoms. Most metals' empty p shells aren't projected on, so their neighbours' counts and shares take in part of that weight.", "The d shell of La is wide enough to take in part of the neighbours' states, so its weight in the filled states can be too high.", "The f shell of La is empty in the free atom, so its count is mixed in from other states, and its weight in the filled states depends much on the projection.", "r²SCAN puts the empty f levels of La too low, so their share of the lowest empty states can be too high.", "The remaining notes are on the crystal's structure and ground state.", "The gap in r²SCAN is typically 20 to 30% too narrow, by our tests."], "values": {"filled_shells": {"La 5d": {"electrons_per_atom": 1.2, "centre_eV": -3.72, "lower_mark_eV": -6.1, "upper_mark_eV": -0.8}, "La 4f": {"electrons_per_atom": 0.2, "centre_eV": -2.29, "lower_mark_eV": -5.4, "upper_mark_eV": -0.3}, "C 2p": {"electrons_per_atom": 1.9, "centre_eV": -4.69, "lower_mark_eV": -5.7, "upper_mark_eV": -3.8}, "N 2p": {"electrons_per_atom": 3.9, "centre_eV": -3.03, "lower_mark_eV": -5.7, "upper_mark_eV": -0.4}}, "shares_within_0.3_eV_of_the_valence_band_top_percent": {"N 2p": 92, "La 5d": 3, "La 4f": 2, "the rest": 3}, "shares_within_0.3_eV_of_the_conduction_band_bottom_percent": {"La 5d": 50, "La 4f": 25, "C 2p": 10, "N 2p": 8, "the rest": 7}, "shares_of_the_highest_filled_state_percent": {"N 2p": 94, "La 4f": 3, "the rest": 3}, "shares_of_the_lowest_empty_state_percent": {"La 5d": 69, "N 2p": 10, "C 2p": 8, "La 4f": 7, "the rest": 6}}, "structure": {"cell": {"a": 5.428, "b": 3.783, "c": 10.151, "beta": 101.09}, "sites": [["Li", "2e", 0.0952, 0.25, 0.3549], ["La", "2e", 0.5189, 0.25, 0.8062], ["C", "2e", 0.7201, 0.25, 0.4727], ["C", "2e", 0.9253, 0.25, 0.11], ["N", "2e", 0.1494, 0.25, 0.1597], ["N", "2e", 0.6982, 0.25, 0.066], ["N", "2e", 0.7061, 0.25, 0.3493], ["N", "2e", 0.7461, 0.25, 0.5945]], "relaxed_in": "r²SCAN", "starting_structure": "a calculated one from the Materials Project"}, "ground_state": {"method": "r²SCAN", "program": "our DFT code", "energy_above_hull_meV_per_atom": 0, "magnetic_order": "none"}, "run_times": {"this_property": ["Our DFT code, r²SCAN single point with density of states (16 atoms, 105 k-points, 990-point k-mesh for the density of states): 20 s on 16 vCPUs (AMD EPYC)."]}}